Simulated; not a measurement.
{"formula": "Mg3CdO4", "space_group": "Cmmm", "property": "relaxed structure and formation energy", "method": {"name": "r²SCAN", "program": "dft", "known_error": "On oxides and halides in our tests, it missed measured formation enthalpies by 0.07 eV per atom and volumes by 1% on average. Its competing phases and elements may have used any of our builds. Put on one zero, their energies agreed within 0.13 meV per atom in nine of ten, but about one magnetic run in fifty ended in another state."}, "notes": ["A learned potential took the relaxation's first steps, and DFT finished it. No distortion of lower symmetry was looked for, except any that an order of spins or orbitals brings, so the crystal may be unstable against one.", "The hull is built from a list of measured and predicted phases of these elements, in the same method. Most of those were relaxed by a learned potential and then loosely by DFT, which in a few left the potential's cell as it was.", "A label such as Mg1 counts that element's sites, in the structure's order.", "The formation energy is relative to hcp Mg, hcp Cd and O₂ molecules.", "The gap in r²SCAN is typically 20 to 30% too narrow, by our tests."], "values": {"formation_energy_eV_per_atom": -2.467, "energy_above_hull_meV_per_atom": 77, "cohesive_energy_eV_per_atom": 4.66, "band_gap_eV": 3.09, "gap_is_direct": false, "least_direct_gap_eV": 3.33, "density_g_per_cm3": 5.0, "volume_Å3_per_atom": 10.35, "magnetic_order": "none", "dimensions_of_bonding": 3, "is_polar": false, "nearest_neighbours_Å": {"Mg–O": 2.09, "Cd–O": 2.27}, "neighbours": {"Mg1": "6 O at 2.09 Å [MgO₆ octahedron, angles 85 to 95°]", "Mg2": "6 O at 2.18 Å [MgO₆ octahedron, angles 85 to 95°]", "Cd": "6 O (2 at 2.27 and 4 at 2.28 Å), 2 Cd at 3.07 Å and 10 Mg (8 at 3.08 and 2 at 3.09 Å) [CdO₆ octahedron, angles 85 to 95°]", "O1": "4 Mg (2 at 2.09 and 2 at 2.18 Å) and 2 Cd at 2.28 Å", "O2": "5 Mg (1 at 2.09 and 4 at 2.18 Å) and 1 Cd at 2.27 Å"}, "shortest_distances_of_other_pairs_Å": {"Mg–Mg": 3.07}, "lowest_mixture_of_other_formulas": [{"formula": "MgO", "space_group": "Fm-3m", "share_of_atoms": 0.75, "formation_energy_eV_per_atom": -2.973, "structure_is_from": "the Materials Project"}, {"formula": "CdO", "space_group": "Fm-3m", "share_of_atoms": 0.25, "formation_energy_eV_per_atom": -1.257, "structure_is_from": "the Materials Project"}], "energy_above_that_mixture_meV_per_atom": 77}, "structure": {"cell": {"a": 6.186, "b": 8.719, "c": 3.07}, "sites": [["Mg", "2a", 0, 0, 0], ["Mg", "4f", 0.25, 0.25, 0.5], ["Cd", "2b", 0.5, 0, 0], ["O", "4h", 0.2282, 0, 0.5], ["O", "4i", 0, 0.2402, 0]], "relaxed_in": "r²SCAN", "before_relaxation": {"source": "a calculated one from the Alexandria database", "space_group": "Cmmm", "cell": {"a": 6.257, "b": 8.84, "c": 3.112}, "sites": [["Mg", "2a", 0, 0, 0], ["Mg", "4f", 0.25, 0.25, 0.5], ["Cd", "2b", 0.5, 0, 0], ["O", "4h", 0.2272, 0, 0.5], ["O", "4i", 0, 0.2397, 0]]}}, "notes_on_the_results": {"notes": ["Through its 6 O, Mg1 shares edges with 10 Mg and 2 Cd, and corners with 6 Cd. Through its 6 O, Mg2 shares edges with 8 Mg and 4 Cd, and corners with 6 Mg (Mg–O–Mg 173 to 175°). Through its 6 O, Cd shares edges with 10 Mg and 2 Cd, and corners with 6 Mg.", "Learned potentials relaxed some other structures of this formula and put them higher, and DFT didn't calculate them. The nearest is in space group Pm-3m, and is estimated to lie about 60 meV per atom higher.", "The relaxed crystal is itself among the listed phases, one built by analogy with a form of Ca₃CdO₄.", "No moments survive from a start with parallel spins.", "The band gap is indirect, from the zone-boundary point k = (0, 0, 0.5) to Γ. The least direct gap lies at Γ. Here k is in the reciprocal axes of the conventional cell."]}, "run_times": {"relaxation_and_ground_state": ["The learned potential PET-MAD, first guess at the structure, which DFT may not use (8 atoms): 14 s on 4 vCPUs (AMD EPYC).", "r²SCAN single point, 2 runs (8 atoms): 7 s (120 k-points, spin-polarised) and 8 s (432 k-points) on 4 vCPUs (AMD EPYC).", "r²SCAN relaxation (8 atoms, 120 k-points, 5 steps): 7 s on 4 vCPUs (AMD EPYC).", "r²SCAN single point with band energies, 2 runs (8 atoms, 120 k-points): 6 s (bands at 8 k-points) and 9 s (bands at 125 k-points) on 4 vCPUs (AMD EPYC).", "Together these used 3.4 vCPU-minutes."]}}